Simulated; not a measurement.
{"formula": "BaSr3As3", "space_group": "P2_13", "property": "Bader charges", "method": {"name": "r²SCAN+rVV10, with Bader's analysis of the density", "program": "our DFT code", "known_error": "In our tests on over 100 crystals, our DFT code's and VASP's mean charges of an element differed by 0.01 e in the median, and by about 0.3 e at most, in perchlorates, where our DFT code's match a calculation with all the electrons."}, "notes": ["A Bader charge is not an oxidation state: in a salt it's usually smaller, and in an alloy it also counts how the atoms share the space.", "Our own script averages the atoms' charges, and gives any maximum of the density on a bond between two like atoms of a non-metal or metalloid to those atoms.", "Electrons between the atoms, as in an electride, count as an atom's unless the density has a maximum there."], "structure": {"cell": {"a": 9.545}, "sites": [["Ba", "4a", 0.3214, 0.3214, 0.3214], ["Sr", "4a", 0.0697, 0.0697, 0.0697], ["Sr", "4a", 0.5699, 0.5699, 0.5699], ["Sr", "4a", 0.8203, 0.8203, 0.8203], ["As", "12b", 0.0043, 0.7501, 0.1311]], "relaxed_in": "r²SCAN+rVV10", "starting_structure": "a calculated one from the Alexandria database"}, "values": {"mean_charges_e": {"Ba": 1.23, "Sr": 1.39, "As": -1.8}, "mean_basin_volumes_Å3": {"Ba": 27.6, "Sr": 20.7, "As": 42.5}}, "ground_state": {"method": "r²SCAN+rVV10", "program": "our DFT code", "energy_above_hull_meV_per_atom": 60, "magnetic_order": "none"}, "notes_on_the_results": {"notes": ["The remaining notes are on the crystal's structure and ground state.", "The ground state's Fermi level lies about 0.5 eV below a gap of about 1.8 eV, with 4 holes between them for every 28 atoms."]}, "run_times": {"this_property": ["Our DFT code, r²SCAN+rVV10 single point with Bader charges (28 atoms, 108 k-points): 55 s on 16 vCPUs (Intel Xeon)."]}}